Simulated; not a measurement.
{"formula": "Cs4NaCd3F12", "space_group": "Im-3m", "property": "Bader charges", "method": {"name": "r²SCAN, with Bader's analysis of the density", "program": "our DFT code", "known_error": "In our tests on over 100 crystals, our DFT code's and VASP's mean charges of an element differed by 0.01 e in the median, and by about 0.3 e at most, in perchlorates, where our DFT code's match a calculation with all the electrons."}, "notes": ["A Bader charge is not an oxidation state: in a salt it's usually smaller, and in an alloy it also counts how the atoms share the space.", "Our own script averages the atoms' charges, and gives any maximum of the density on a bond between two like atoms of a non-metal or metalloid to those atoms.", "Electrons between the atoms, as in an electride, count as an atom's unless the density has a maximum there.", "The remaining notes are on the crystal's structure and ground state.", "Without a U, r²SCAN can turn an insulating oxide or halide with moments into a metal.", "r²SCAN can give a metal moments that are too large, or that the real one lacks, and can choose the wrong order."], "caution": "The crystal's structure or ground state is in some doubt; see the notes after the results.", "structure": {"cell": {"a": 8.935}, "sites": [["Cs", "8c", 0.25, 0.25, 0.25], ["Na", "2a", 0, 0, 0], ["Cd", "6b", 0, 0.5, 0.5], ["F", "12d", 0.25, 0, 0.5], ["F", "12e", 0.2609, 0, 0]], "relaxed_in": "r²SCAN", "starting_structure": "a calculated one from the Alexandria database"}, "values": {"mean_charges_e": {"Cs": 0.92, "Na": 0.91, "Cd": 1.54, "F": -0.77}, "mean_basin_volumes_Å3": {"Cs": 31.8, "Na": 8.3, "Cd": 13.4, "F": 15.1}}, "ground_state": {"method": "r²SCAN", "program": "our DFT code", "energy_above_hull_meV_per_atom": 0, "magnetic_order": "ferromagnetic", "kind_of_order_is_decided_in_this_method": false}, "notes_on_the_results": {"notes": ["The remaining notes are on the crystal's structure and ground state.", "The ground state's Fermi level lies about 0.1 eV below a gap of about 5.0 eV, with 1 hole between them for every 20 atoms. A functional without exact exchange, or a high symmetry, can spread out a carrier that the real crystal traps."]}, "run_times": {"this_property": ["Our DFT code, r²SCAN single point with Bader charges (20 atoms, 7×7×7 k-mesh, spin-polarised): 38 s on 16 vCPUs (Intel Xeon)."]}}